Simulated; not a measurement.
{"formula": "CsCrBr3", "space_group": "C2/c", "property": "electric field gradients and quadrupole couplings", "method": {"name": "r²SCAN+U+rVV10 (U = 1 eV on Cr)", "program": "dft", "known_error": "In our tests on 74 crystals, none a known magnet or with a U, 83 quadrupole couplings lay typically 10% from the measured ones, but small ones can be far off, and in four salts with nearly degenerate d orbitals Fe's Mössbauer splittings were mostly 1.6 to 3 times too large."}, "notes": ["The gradients are for atoms at rest. Vzz is the tensor's principal value of largest size. A coupling is the size of eQVzz/h, for the isotope's tabulated quadrupole moment Q (Stone, IAEA, INDC(NDS)-0833, 2021). A site's number counts its element's sites in the structure's order.", "The gradients are those of the magnetic state, whose order, uneven filling of the orbitals or slight distortion can give a site a gradient or an asymmetry that the structure's symmetry forbids. Where it makes a site's atoms differ, the largest is given. An NQR line leaves out the hyperfine field of that order, which would split it.", "The remaining notes are on the crystal's structure and ground state.", "In our tests on five chlorides and bromides, the gap in r²SCAN with a U was up to 1.5 eV too narrow.", "r²SCAN+U+rVV10 can choose the wrong magnetic order, or give one to a crystal that really has none.", "With a U, an order of the d orbitals can distort a crystal far more than it really does."], "caution": "The crystal's structure or ground state is in some doubt; see the notes after the results.", "values": {"sites": {"Cs": {"Vzz_1e21_V_per_m2": 4.06, "asymmetry": 0.03, "isotope": "133Cs", "quadrupole_coupling_size_MHz": 0.337, "highest_NQR_line_MHz": 0.072}, "Cr": {"Vzz_1e21_V_per_m2": -7.31, "asymmetry": 0.4, "isotope": "53Cr", "quadrupole_coupling_size_MHz": 26.5, "highest_NQR_line_MHz": 13.6}, "Br1": {"Vzz_1e21_V_per_m2": -17.2, "asymmetry": 0.33, "Vzz_axis": "at 85° to its shortest bond (to Cr)", "isotope": "79Br", "quadrupole_coupling_size_MHz": 128, "highest_NQR_line_MHz": 65.3}, "Br2": {"Vzz_1e21_V_per_m2": 15.1, "asymmetry": 0.65, "Vzz_axis": "towards a neighbouring Cr", "isotope": "79Br", "quadrupole_coupling_size_MHz": 113, "highest_NQR_line_MHz": 60.3}}}, "structure": {"cell": {"a": 7.595, "b": 12.89, "c": 6.448, "beta": 92.05}, "sites": [["Cs", "4e", 0, 0.3364, 0.25], ["Cr", "4a", 0, 0, 0], ["Br", "4e", 0, 0.8428, 0.25], ["Br", "8f", 0.2474, 0.0852, 0.2187]], "relaxed_in": "r²SCAN+U+rVV10 (U = 1 eV on Cr)", "starting_structure": "a measured one from the Crystallography Open Database"}, "ground_state": {"method": "r²SCAN+U+rVV10", "program": "dft", "energy_above_hull_meV_per_atom": 0, "magnetic_order": "antiferromagnetic"}, "notes_on_the_results": {"notes": ["By Löwdin's projections, Br1's p orbital along the axis of Vzz holds 1.88 electrons, and the two across it 1.77 each on average; Br2's p orbital along the axis of Vzz holds 1.74 electrons, and the two across it 1.86 each on average. These counts move charge from anions to cations, so they compare only between sites with like neighbours, and to about 0.03 electron. In our tests an imbalance of under 0.2 electron followed the gradient poorly.", "The remaining notes are on the crystal's structure and ground state.", "The crystal's relaxation began in space group P6_3mc with 10 atoms in the primitive cell, and didn't keep that symmetry.", "The electrons with a U may settle in several states, and this is the lowest that a search found in this cell."]}, "run_times": {"this_property": ["r²SCAN+U+rVV10 single point with electric field gradients (10 atoms, 120 k-points, spin-polarised): 43 s on 16 vCPUs (AMD EPYC).", "r²SCAN+U+rVV10 single point (10 atoms, 120 k-points, spin-polarised): 57 s on 16 vCPUs (AMD EPYC).", "Together these used 27 vCPU-minutes."]}}